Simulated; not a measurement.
{"formula": "Ra2HfSe4", "space_group": "I4/mmm", "property": "spin–orbit splittings at the band edges", "method": {"name": "r²SCAN with spin–orbit coupling", "program": "dft", "known_error": "In our tests on 11 semiconductors with no atom heavier than tellurium, r²SCAN's split-off energies were typically 5% under the measured ones (in Carrier and Wei, arXiv:cond-mat/0403409), while its gaps are usually too narrow, and its spin splittings have had only one test against measurement (Sakano et al., arXiv:1205.3005)."}, "notes": ["The bands, and so the gap, were made self-consistent with spin–orbit coupling, with no atom moved.", "The crystal has an inversion, which with time reversal keeps every level twofold, so no band's spins are split.", "Coordinates of k are in the reciprocal axes of the conventional cell.", "The remaining notes are on the crystal's structure and ground state.", "Nearly all the compounds of Ra from which the hull is built are copies of like elements' compounds, so a missing competing phase is likelier than usual.", "With spin–orbit coupling a gap in r²SCAN+rVV10 is usually too narrow, so it needn't be nearer the real one than the gap without."], "caution": "The crystal's structure or ground state is in some doubt; see the notes after the results.", "values": {"r²SCAN_gap_without_the_coupling_eV": 0.95, "r²SCAN_gap_with_the_coupling_eV": 0.84, "valence_top_at": "Γ", "conduction_bottom_at": "Γ", "valence_spin_splitting_meV": 0, "valence_spin_splitting_coefficient_α_eV_Å": 0, "conduction_spin_splitting_meV": 0, "conduction_spin_splitting_coefficient_α_eV_Å": 0}, "structure": {"cell": {"a": 5.169, "c": 16.74}, "sites": [["Ra", "4e", 0, 0, 0.3579], ["Hf", "2a", 0, 0, 0], ["Se", "4c", 0, 0.5, 0], ["Se", "4e", 0, 0, 0.1612]], "relaxed_in": "r²SCAN+rVV10", "starting_structure": "a guess, made by putting other elements into another crystal's structure, with its cell estimated from like compounds, by learned potentials and a fit to DFT's volumes"}, "ground_state": {"method": "r²SCAN+rVV10", "program": "dft", "energy_above_hull_meV_per_atom": 0, "magnetic_order": "none"}, "notes_on_the_results": {"notes": ["Without the coupling, the valence edge at the zone-boundary point k = (0.5, 0.5, 0.5) has three levels within 271 meV. With it, the second pair of levels there lies 238 meV lower than the first, and the third 334 meV lower. The closest fit to one threefold level has a split-off energy of 127 meV. That doesn't count as a value, since unrelated levels can fit an energy so far under their spread by chance.", "Without the coupling, the conduction edge isn't a threefold level that lies clear of the other bands, so it gets no split-off energy.", "The remaining notes are on the crystal's structure and ground state.", "At its size, the gap in r²SCAN+rVV10 is typically 20 to 40% too narrow, by our tests, and can be under half the real one."]}, "run_times": {"this_property": ["r²SCAN single point, 2 runs (7 atoms): 15 s (75 k-points) and 17 s (200 k-points) on 4 vCPUs (Intel Xeon).", "r²SCAN single point with band energies, 2 runs (7 atoms, 100 k-points): 24 s (bands at 18 k-points) and 35 s (bands at 61 k-points) on 4 vCPUs (Intel Xeon).", "r²SCAN+SOC single point with band energies (7 atoms, 64 k-points, with a search for the band edges over many further k-points): 1.7 min on 16 vCPUs (Intel Xeon).", "Together these used 33 vCPU-minutes."]}}